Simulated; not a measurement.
{"formula": "EuCr2As2", "space_group": "I4/mmm", "property": "plasma frequency and Fermi velocity", "method": {"name": "r²SCAN", "program": "The DFT code and BoltzTraP2 26.3.1", "known_error": "In our tests on 28 metals, its plasma frequencies missed the measured ones by 13% in the median and were mostly too high, most of all in the magnets Fe and FeSn, at 1.7 and 2.6 times the measured."}, "notes": ["BoltzTraP2 interpolated the bands from 1243 irreducible k-points. The sums over the Fermi surface are at 300 K, without spin–orbit coupling, averaged over magnetic domains. The plasma frequency is Drude's, unscreened. All electrons are taken to have one mean free path λ, which isn't calculated. Correlations that make electrons heavier are left out.", "These are the figures of the magnetic order that is given, and can change much with that order.", "The remaining notes are on the crystal's structure and ground state.", "r²SCAN puts Eu's filled 4f levels too high, which narrows the gap of a compound of divalent Eu or closes it, and its volume can be 5% too small.", "r²SCAN can give a metal moments that are too large, or that the real one lacks, and can choose the wrong order.", "r²SCAN's large moments on Cr made several metals' volumes over 5% too large in our tests."], "caution": "The crystal's structure or ground state is in some doubt; see the notes after the results.", "structure": {"cell": {"a": 4.045, "c": 12.203}, "sites": [["Eu", "2a", 0, 0, 0], ["Cr", "4d", 0, 0.5, 0.25], ["As", "4e", 0, 0, 0.3728]], "relaxed_in": "r²SCAN", "starting_structure": "a calculated one from the Materials Project"}, "values": {"plasma_frequency_eV": 2.77, "rms_fermi_velocity_1e5_m_per_s": 2.93, "resistivity_times_mean_free_path_1e-16_ohm_m2": 19.8, "lowest_plasma_frequency_eV": 1.99, "highest_plasma_frequency_eV": 3.09, "resistivity_times_mean_free_path_along_best_axis_1e-16_ohm_m2": 15.9, "resistivity_times_mean_free_path_along_worst_axis_1e-16_ohm_m2": 38.4}, "ground_state": {"method": "r²SCAN", "program": "dft", "energy_above_hull_meV_per_atom": 0, "magnetic_order": "antiferromagnetic"}, "notes_on_the_results": {"notes": ["The plasma frequency is 3.09 eV in the ab plane and 1.99 along c, with a root mean square of 2.77. On their own k-mesh, these sums have 0.68 states per eV and atom at the Fermi level.", "The resistivity times λ is 15.9 × 10⁻¹⁶ Ω m² in the ab plane and 38.4 along c, with a harmonic mean of 19.8.", "The remaining notes are on the crystal's structure and ground state.", "In its magnetic order, a distortion shifts atoms by up to 0.01 Å, which is averaged out in the structure that is given."]}, "run_times": {"this_property": ["r²SCAN single point with band energies, 8 runs (10 atoms, 432 k-points, spin-polarised): from 15 s (bands at 80 k-points) to 54 s (bands at 622 k-points) on 16 vCPUs, summing to 5.0 min.", "BoltzTraP2, band interpolation and Boltzmann transport, 4 runs (10 atoms, 20 bands): from 5 s (80 irreducible k-points) to 17 s (1,243 irreducible k-points) on 4 vCPUs (AMD EPYC), summing to 36 s.", "Together these used 83 vCPU-minutes."]}}